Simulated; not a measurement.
{"formula": "Ca6As2PCl3", "space_group": "C2/m", "property": "effective masses", "method": {"name": "r²SCAN+rVV10 without spin–orbit coupling or phonons, as the bare bands' conductivity masses, averaged over each edge's carriers at 300 K", "program": "The DFT code and BoltzTraP2 26.3.1", "known_error": "In our tests against HSE06 with spin–orbit coupling, r²SCAN's mean masses were 8% off for the electrons of 12 semiconductors and 13% off for the holes of nine, which were mostly too light."}, "notes": ["A carrier's mass is the harmonic mean over directions.", "The distance to the next band is the least at one k-point, among the states within 0.1 eV of the edge.", "Coordinates of k are in the reciprocal axes of the conventional cell.", "The remaining notes are on the crystal's structure and ground state.", "The gap in r²SCAN+rVV10 is typically 20 to 30% too narrow, by our tests."], "values": {"electron_mass_mₑ": 0.48, "electron_masses_by_direction_mₑ": {"at 4° from a": 0.47, "along b": 0.48, "at 4° from the normal to the ab plane": 0.49}, "electron_density_of_states_mass_mₑ": 1.2, "effective_density_of_conduction_states_at_300_K_per_cm3": 3.1e+19, "conduction_bottom_at": "zone-boundary point k = (0.5, 0.5, −0.5)", "distance_to_the_next_conduction_band_eV": 0.5, "hole_mass_mₑ": 1.8, "hole_masses_by_direction_mₑ": {"along a": 1.5, "along b": 1.5, "normal to the ab plane": 3.3}, "hole_density_of_states_mass_mₑ": 2.6, "effective_density_of_valence_states_at_300_K_per_cm3": 1.1e+20, "valence_top_at": "Γ", "distance_to_the_next_valence_band_eV": 0.0}, "structure": {"cell": {"a": 7.308, "b": 12.663, "c": 7.112, "beta": 109.99}, "sites": [["Ca", "4i", 0.2552, 0, 0.7809], ["Ca", "8j", 0.2371, 0.1639, 0.2197], ["As", "4g", 0, 0.3331, 0], ["P", "2a", 0, 0, 0], ["Cl", "2d", 0, 0.5, 0.5], ["Cl", "4h", 0, 0.1641, 0.5]], "relaxed_in": "r²SCAN+rVV10", "starting_structure": "a calculated one from the Alexandria database"}, "ground_state": {"method": "r²SCAN+rVV10", "program": "dft", "energy_above_hull_meV_per_atom": 29, "magnetic_order": "none"}, "notes_on_the_results": {"notes": ["Two bands meet at the valence top, to within 5 meV."]}, "run_times": {"this_property": ["r²SCAN+rVV10 single point with band energies, 6 runs (12 atoms, 36 k-points): from 5 s (bands at 63 k-points) to 19 s (bands at 288 k-points) on 16 vCPUs, summing to 80 s.", "BoltzTraP2, band interpolation and Boltzmann transport (12 atoms, 6 bands, 706 irreducible k-points): 42 s on 4 vCPUs (AMD EPYC).", "Together these used 24 vCPU-minutes."]}}